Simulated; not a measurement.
{"formula": "C7H6BrCl", "space_group": "Pna2_1", "property": "band gap", "method": {"name": "HSE06, without phonons or spin–orbit coupling, but for the values that name the coupling", "program": "dft", "known_error": "In our tests on crystals of molecules or rare-gas atoms, HSE06's gap was 2 to 4.6 eV narrower than our G₀W₀'s and 3.8 narrower than one measured band gap, though 0.3 above one edge of absorption."}, "notes": ["Coordinates of k are in the reciprocal axes of the conventional cell."], "structure": {"cell": {"a": 9.464, "b": 17.8, "c": 4.261}, "sites": [["C", "4a", 0.052, 0.1136, 0], ["C", "4a", 0.0786, 0.6336, 0.0617], ["C", "4a", 0.1238, 0.5627, 0.9713], ["C", "4a", 0.1531, 0.698, 0.9829], ["C", "4a", 0.1791, 0.1205, 0.2024], ["C", "4a", 0.2253, 0.1909, 0.3028], ["C", "4a", 0.2452, 0.5566, 0.7902], ["H", "4a", 0.0345, 0.1633, 0.8572], ["H", "4a", 0.0547, 0.0637, 0.8523], ["H", "4a", 0.0651, 0.513, 0.0375], ["H", "4a", 0.117, 0.753, 0.0558], ["H", "4a", 0.1669, 0.2409, 0.2374], ["H", "4a", 0.2198, 0.0015, 0.2144], ["Br", "4a", 0.0932, 0.3577, 0.7893], ["Cl", "4a", 0.1093, 0.8961, 0.736]], "relaxed_in": "r²SCAN+rVV10", "starting_structure": "a measured one from the Crystallography Open Database"}, "values": {"band_gap_eV": 4.51, "gap_type": "indirect", "valence_top_at": "zone-boundary point k = (0, 0.5, 0.5)", "conduction_bottom_at": "Γ", "least_direct_gap_eV": 4.56, "least_direct_gap_at": "zone-boundary point k = (0, 0.5, 0.5)", "band_gap_with_spin_orbit_eV": 4.5}, "ground_state": {"method": "r²SCAN+rVV10", "program": "dft", "energy_above_hull_meV_per_atom": 147, "band_gap_eV": 3.73, "magnetic_order": "none"}, "notes_on_the_results": {"notes": ["The gap with spin–orbit coupling is HSE06's, less the 0.01 eV that the coupling takes from the gap in r²SCAN on this structure.", "The remaining notes are on the crystal's structure and ground state.", "Its volume ends 6% smaller than in the measured structure from which it began. The calculation leaves out thermal and zero-point expansion."]}, "run_times": {"this_property": ["HSE06 single point with band energies (60 atoms, 10 k-points, bands at 6 k-points): 71 s on 32 vCPUs (Intel Xeon).", "r²SCAN single point (60 atoms, 16 k-points): 37 s on 4 vCPUs (Intel Xeon).", "r²SCAN single point (60 atoms, 72 k-points): 27 s on 16 vCPUs (AMD EPYC).", "r²SCAN single point with band energies, 3 runs (60 atoms, 16 k-points): from 18 s (bands at 32 k-points) to 23 s (bands at 13 k-points) on 16 vCPUs, summing to 60 s.", "r²SCAN+SOC single point with band energies (60 atoms, 16 k-points, with a search for the band edges over many further k-points): 2.4 min on 16 vCPUs (AMD EPYC).", "Together these used 1.7 vCPU-hours.", "Of these, the runs added for a study of the band edges with spin–orbit coupling (methods run: r²SCAN, r²SCAN+SOC) used 64 vCPU-minutes.", "A calculation may also rest on runs that weren't added for it."]}}